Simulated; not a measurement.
{"formula": "Mn4InSnC2", "space_group": "P-6m2", "property": "electric field gradients and quadrupole couplings", "method": {"name": "r²SCAN", "program": "dft", "known_error": "In our tests on 74 crystals, none a known magnet or with a U, 83 quadrupole couplings lay typically 10% from the measured ones, but small ones can be far off, and in four salts with nearly degenerate d orbitals Fe's Mössbauer splittings were mostly 1.6 to 3 times too large."}, "notes": ["The gradients are for atoms at rest. Vzz is the tensor's principal value of largest size. A coupling is the size of eQVzz/h, for the isotope's tabulated quadrupole moment Q (Stone, IAEA, INDC(NDS)-0833, 2021). A site's number counts its element's sites in the structure's order.", "Spin–orbit coupling is left out, which can move the gradients at and beside In and Sn. In our tests it moved some heavy elements' by next to nothing, and Bi's in Bi₂Se₃ by over half.", "The gradients are those of the magnetic state, whose order, uneven filling of the orbitals or slight distortion can give a site a gradient or an asymmetry that the structure's symmetry forbids. Where it makes a site's atoms differ, the largest is given. An NQR line leaves out the hyperfine field of that order, which would split it.", "The remaining notes are on the crystal's structure and ground state.", "r²SCAN puts grey tin, the reference for Sn, about 0.1 eV per atom too far below white tin, the metal (against the real difference in Mehl et al., arXiv:2010.07168). So a metal's formation energy can be about 0.1 eV too high for each Sn atom, as our fit to measured intermetallics also finds, with a wide scatter. That changes its energy above the hull only where elemental Sn is a competing phase.", "r²SCAN can give a metal moments that are too large, or that the real one lacks, and can choose the wrong order."], "caution": "Some of these results are doubtful; see the notes after them.", "structure": {"cell": {"a": 3.055, "c": 13.087}, "sites": [["Mn", "2g", 0, 0, 0.322], ["Mn", "2h", "1/3", "2/3", 0.1733], ["In", "1a", 0, 0, 0], ["Sn", "1d", "1/3", "2/3", 0.5], ["C", "2i", "2/3", "1/3", 0.2462]], "relaxed_in": "r²SCAN", "starting_structure": "a calculated one from the Open Quantum Materials Database"}, "values": {"sites": {"Mn1": {"Vzz_1e21_V_per_m2": 0.35, "asymmetry": 0.0, "isotope": "55Mn", "quadrupole_coupling_size_MHz": 2.76, "highest_NQR_line_MHz": 0.829}, "Mn2": {"Vzz_1e21_V_per_m2": -0.13, "asymmetry": 0.0, "isotope": "55Mn", "quadrupole_coupling_size_MHz": 1.04, "highest_NQR_line_MHz": 0.311}, "In": {"Vzz_1e21_V_per_m2": -14.7, "asymmetry": 0.0, "Vzz_axis": "along c", "isotope": "115In", "quadrupole_coupling_size_MHz": 274, "highest_NQR_line_MHz": 45.7}, "Sn": {"Vzz_1e21_V_per_m2": -15.9, "asymmetry": 0.0}, "C": {"Vzz_1e21_V_per_m2": 0.49, "asymmetry": 0.0}}}, "ground_state": {"method": "r²SCAN", "program": "dft", "energy_above_hull_meV_per_atom": 95, "magnetic_order": "antiferromagnetic"}, "notes_on_the_results": {"notes": ["By Löwdin's projections, In's p orbital along the axis of Vzz holds 1.00 electrons, and the two across it 0.70 each on average. These counts move charge from anions to cations, so they compare only between sites with like neighbours, and to about 0.03 electron. In our tests such counts followed large changes of a gradient, but not always those of about 10%.", "At Mn1, Mn2, Sn and C, a coarser mesh of k-points may change the gradient by up to a quarter, or by 0.04 × 10²¹ V/m² where it is small."]}, "run_times": {"this_property": ["r²SCAN single point with electric field gradients, 2 runs (16 atoms, spin-polarised): 46 s (512 k-points) and 84 s (1,323 k-points) on 16 vCPUs (Intel Xeon).", "r²SCAN single point (16 atoms, 512 k-points, spin-polarised): 67 s on 16 vCPUs (Intel Xeon).", "Together these used 53 vCPU-minutes."]}}